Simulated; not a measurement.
{"series": "Responses to fields and strains: Fluorite oxides with 2 uncompensated anion vacancies, in a cell of 32 formula units, as a (001) film at -2% strain", "what_changes": "the host", "about": "These values are gathered from the members' own records, and the series may have further members that aren't given here. A pair of members is compared in the methods that have both. The methods disagree on it if two put it in opposite orders, each by more than any stated margin, and it's otherwise too close to tell if one is within that margin. Signs are counted likewise. A percentage is null where the mean size is within the margin. Agreement between methods doesn't show that they're right.", "quantities": [{"quantity": "the polar phase's static permittivity normal to the film", "methods_and_checks": ["DFT, for one domain at 0 K, from structures that the learned potential PET-MAD proposed. Each functional has its own relaxations. Against measurements, the static permittivity of stress-free cells in r²SCAN+rVV10 had errors of −31 to +145% (8 values) in HfO2 and its alloys and −11 to +27% (6 values) in ZrO2 and its alloys."], "members": [{"member": "Hf0.5Zr0.5O2", "r²SCAN+rVV10": 23.0, "r²SCAN": 23.5, "PBEsol": 23.7, "LDA": 22.5}, {"member": "HfO2", "r²SCAN+rVV10": 20.9, "r²SCAN": 21.3, "PBEsol": 21.7, "LDA": 20.7}, {"member": "ZrO2", "r²SCAN+rVV10": 25.9, "r²SCAN": 26.4, "PBEsol": 26.4, "LDA": 25.0}], "agreement": {"margin": 0.2, "all methods": {"on_each_member's_sign": {"agree": 3, "disagree": 0}, "on_each_pair's_order": {"agree": 3, "disagree": 0}}, "r²SCAN against r²SCAN+rVV10": {"on_each_member's_sign": {"agree": 3, "disagree": 0}, "on_each_pair's_order": {"agree": 3, "disagree": 0}, "mean_difference": 0.467, "mean_absolute_difference_as_percent_of_the_mean_size": 2.0, "mean_absolute_difference_in_changes_between_members_as_percent_of_their_mean_size": 2.0}, "PBEsol against r²SCAN+rVV10": {"on_each_member's_sign": {"agree": 3, "disagree": 0}, "on_each_pair's_order": {"agree": 3, "disagree": 0}, "mean_difference": 0.667, "mean_absolute_difference_as_percent_of_the_mean_size": 2.9, "mean_absolute_difference_in_changes_between_members_as_percent_of_their_mean_size": 6.0}, "LDA against r²SCAN+rVV10": {"on_each_member's_sign": {"agree": 3, "disagree": 0}, "on_each_pair's_order": {"agree": 3, "disagree": 0}, "mean_difference": -0.533, "mean_absolute_difference_as_percent_of_the_mean_size": 2.3, "mean_absolute_difference_in_changes_between_members_as_percent_of_their_mean_size": 14.0}}}, {"quantity": "the polar phase's e33, in C/m²", "methods_and_checks": ["DFT, for one domain at 0 K, from structures that the learned potential PET-MAD proposed. Each functional has its own relaxations. Signs are for an axis along the polarisation, as counted from the fluorite structure. This quantity wasn't checked against measurements in HfO2 or ZrO2."], "members": [{"member": "Hf0.5Zr0.5O2", "r²SCAN+rVV10": -1.28, "r²SCAN": -1.06, "PBEsol": -1.2, "LDA": -1.45}, {"member": "HfO2", "r²SCAN+rVV10": -1.12, "r²SCAN": -0.93, "PBEsol": -1.05, "LDA": -1.25}, {"member": "ZrO2", "r²SCAN+rVV10": -1.44, "r²SCAN": -1.18, "PBEsol": -1.33, "LDA": -1.64}], "agreement": {"margin": 0.015, "all methods": {"on_each_member's_sign": {"agree": 3, "disagree": 0}, "on_each_pair's_order": {"agree": 3, "disagree": 0}}, "r²SCAN against r²SCAN+rVV10": {"on_each_member's_sign": {"agree": 3, "disagree": 0}, "on_each_pair's_order": {"agree": 3, "disagree": 0}, "mean_difference": 0.223, "mean_absolute_difference_as_percent_of_the_mean_size": 17.4, "mean_absolute_difference_in_changes_between_members_as_percent_of_their_mean_size": 21.9}, "PBEsol against r²SCAN+rVV10": {"on_each_member's_sign": {"agree": 3, "disagree": 0}, "on_each_pair's_order": {"agree": 3, "disagree": 0}, "mean_difference": 0.0867, "mean_absolute_difference_as_percent_of_the_mean_size": 6.8, "mean_absolute_difference_in_changes_between_members_as_percent_of_their_mean_size": 12.5}, "LDA against r²SCAN+rVV10": {"on_each_member's_sign": {"agree": 3, "disagree": 0}, "on_each_pair's_order": {"agree": 3, "disagree": 0}, "mean_difference": -0.167, "mean_absolute_difference_as_percent_of_the_mean_size": 13.0, "mean_absolute_difference_in_changes_between_members_as_percent_of_their_mean_size": 21.9}}}, {"quantity": "the polar phase's d33 with its plane clamped, in pm/V", "methods_and_checks": ["DFT, for one domain at 0 K, from structures that the learned potential PET-MAD proposed. Each functional has its own relaxations. Signs are for an axis along the polarisation, as counted from the fluorite structure. This quantity wasn't checked against measurements in HfO2 or ZrO2."], "members": [{"member": "Hf0.5Zr0.5O2", "r²SCAN+rVV10": -3.29, "r²SCAN": -2.7, "PBEsol": -3.21, "LDA": -3.78}, {"member": "HfO2", "r²SCAN+rVV10": -2.71, "r²SCAN": -2.24, "PBEsol": -2.68, "LDA": -3.09}, {"member": "ZrO2", "r²SCAN+rVV10": -3.89, "r²SCAN": -3.14, "PBEsol": -3.72, "LDA": -4.49}], "agreement": {"margin": 0.05, "all methods": {"on_each_member's_sign": {"agree": 3, "disagree": 0}, "on_each_pair's_order": {"agree": 3, "disagree": 0}}, "r²SCAN against r²SCAN+rVV10": {"on_each_member's_sign": {"agree": 3, "disagree": 0}, "on_each_pair's_order": {"agree": 3, "disagree": 0}, "mean_difference": 0.603, "mean_absolute_difference_as_percent_of_the_mean_size": 18.3, "mean_absolute_difference_in_changes_between_members_as_percent_of_their_mean_size": 23.7}, "PBEsol against r²SCAN+rVV10": {"on_each_member's_sign": {"agree": 3, "disagree": 0}, "on_each_pair's_order": {"agree": 3, "disagree": 0}, "mean_difference": 0.0933, "mean_absolute_difference_as_percent_of_the_mean_size": 2.8, "mean_absolute_difference_in_changes_between_members_as_percent_of_their_mean_size": 11.9}, "LDA against r²SCAN+rVV10": {"on_each_member's_sign": {"agree": 3, "disagree": 0}, "on_each_pair's_order": {"agree": 3, "disagree": 0}, "mean_difference": -0.49, "mean_absolute_difference_as_percent_of_the_mean_size": 14.9, "mean_absolute_difference_in_changes_between_members_as_percent_of_their_mean_size": 18.6}}}, {"quantity": "the tetragonal phase's static permittivity normal to the film, with its fourfold axis along the film's normal", "methods_and_checks": ["DFT, for one domain at 0 K, from structures that the learned potential PET-MAD proposed. Each functional has its own relaxations. Against measurements, the static permittivity of stress-free cells in r²SCAN+rVV10 had errors of −31 to +145% (8 values) in HfO2 and its alloys and −11 to +27% (6 values) in ZrO2 and its alloys."], "members": [{"member": "Hf0.5Zr0.5O2", "r²SCAN+rVV10": 17.8, "r²SCAN": 17.9, "PBEsol": 19.1, "LDA": 19.3}, {"member": "HfO2", "note": "In r²SCAN the tetragonal cell has distorted with the cell's own period, and only 38% of the Hf and Zr that could have eight bonds keep them. That can halve its permittivity. The other methods are in a less distorted form.", "r²SCAN+rVV10": 17.1, "r²SCAN": 18.3, "PBEsol": 18.3, "LDA": 18.5}], "agreement": {"margin": 0.2, "all methods": {"on_each_member's_sign": {"agree": 2, "disagree": 0}, "on_each_pair's_order": {"agree": 0, "disagree": 1}}, "r²SCAN against r²SCAN+rVV10": {"on_each_member's_sign": {"agree": 2, "disagree": 0}, "on_each_pair's_order": {"agree": 0, "disagree": 1}, "mean_difference": 0.65, "mean_absolute_difference_as_percent_of_the_mean_size": 3.7, "mean_absolute_difference_in_changes_between_members_as_percent_of_their_mean_size": 157.1}, "PBEsol against r²SCAN+rVV10": {"on_each_member's_sign": {"agree": 2, "disagree": 0}, "on_each_pair's_order": {"agree": 1, "disagree": 0}, "mean_difference": 1.25, "mean_absolute_difference_as_percent_of_the_mean_size": 7.2, "mean_absolute_difference_in_changes_between_members_as_percent_of_their_mean_size": 14.3}, "LDA against r²SCAN+rVV10": {"on_each_member's_sign": {"agree": 2, "disagree": 0}, "on_each_pair's_order": {"agree": 1, "disagree": 0}, "mean_difference": 1.45, "mean_absolute_difference_as_percent_of_the_mean_size": 8.3, "mean_absolute_difference_in_changes_between_members_as_percent_of_their_mean_size": 14.3}}}, {"quantity": "the monoclinic phase's static permittivity normal to the film, with its long axis (when stress-free) along the film's normal and its twofold axis in the film's plane", "methods_and_checks": ["DFT, for one domain at 0 K, from structures that the learned potential PET-MAD proposed. Each functional has its own relaxations. Against measurements, the static permittivity of stress-free cells in r²SCAN+rVV10 had errors of −31 to +145% (8 values) in HfO2 and its alloys and −11 to +27% (6 values) in ZrO2 and its alloys."], "members": [{"member": "Hf0.5Zr0.5O2", "r²SCAN+rVV10": 15.4, "r²SCAN": 15.5, "PBEsol": 16.0, "LDA": 15.3}, {"member": "HfO2", "r²SCAN+rVV10": 14.5, "r²SCAN": 14.7, "PBEsol": 15.1, "LDA": 14.5}, {"member": "ZrO2", "note": "Its own record lists a doubt. In PBEsol and LDA the monoclinic phase's gap is under 0.6 eV, where a functional's error in the gap can weigh heavily on the responses.", "r²SCAN+rVV10": 16.2, "r²SCAN": 16.3, "PBEsol": 16.9, "LDA": 16.2}], "agreement": {"margin": 0.2, "all methods": {"on_each_member's_sign": {"agree": 3, "disagree": 0}, "on_each_pair's_order": {"agree": 3, "disagree": 0}}, "r²SCAN against r²SCAN+rVV10": {"on_each_member's_sign": {"agree": 3, "disagree": 0}, "on_each_pair's_order": {"agree": 3, "disagree": 0}, "mean_difference": 0.133, "mean_absolute_difference_as_percent_of_the_mean_size": 0.9, "mean_absolute_difference_in_changes_between_members_as_percent_of_their_mean_size": 5.9}, "PBEsol against r²SCAN+rVV10": {"on_each_member's_sign": {"agree": 3, "disagree": 0}, "on_each_pair's_order": {"agree": 3, "disagree": 0}, "mean_difference": 0.633, "mean_absolute_difference_as_percent_of_the_mean_size": 4.1, "mean_absolute_difference_in_changes_between_members_as_percent_of_their_mean_size": 5.9}, "LDA against r²SCAN+rVV10": {"on_each_member's_sign": {"agree": 3, "disagree": 0}, "on_each_pair's_order": {"agree": 3, "disagree": 0}, "mean_difference": -0.0333, "mean_absolute_difference_as_percent_of_the_mean_size": 0.2, "mean_absolute_difference_in_changes_between_members_as_percent_of_their_mean_size": 5.9}}}]}